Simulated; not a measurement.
{"formula": "Sc3NiCu2Zn3", "space_group": "P-62m", "property": "optical response and colour of a metal", "method": {"name": "r²SCAN", "program": "dft", "known_error": "In our tests on 21 metals, its reflectance near 633 nm missed the measured one by 4 percentage points in the median, but by 19 to 28 in copper, TiN and AuAl₂, and in an earlier test by 38 in VN."}, "notes": ["The spectrum is that of independent particles, without local fields or spin–orbit coupling. The free electrons' damping isn't calculated, but taken as 0.1 eV. The transitions between bands are smeared by 0.1 eV, and their lifetimes, which would smooth peaks and dips, are left out.", "A reflectance is a flat surface's at normal incidence, and the colour is that of its mirror reflection in daylight. They and ε are means over polarisations. The film is free-standing and has that mean ε, and the sunlight is AM1.5G. The sphere is far smaller than the wavelength, and a value for a range is a mean over photon energy. The dip is the lowest clear local minimum from 390 to 750 nm, and its place is only rough.", "r²SCAN puts the filled d bands of Cu too high, so any transitions from them begin too low, in a true metal by some tenths of an eV.", "The lowest plasmon is taken as the first energy at which ε₁ rises through zero with an ε₂ under 2, or under 5 if that zero is sharp. The strongest peak of energy loss can lie far higher. Over 8 eV ε₁ often grazes zero, so the plasmon can be many eV wide, and another zero could have counted. Its energy hasn't been tested against measurement."], "values": {"unscreened_plasma_energy_of_free_electrons_eV": 4.43, "least_unscreened_plasma_energy_over_polarisations_eV": 3.84, "polarisation_of_plasmon_and_onset": "along c", "lowest_plasmon_eV": 13.19, "interband_onset_eV": null, "reflectance_percent": {"450 nm": 51, "550 nm": 61, "633 nm": 54, "650 nm": 53}, "permittivity_at_633_nm": {"ε1": -0.49, "ε2": 19}, "dip_in_reflectance": {"wavelength_nm": 670, "reflectance_percent": 52}, "interband_ε2": {"0.5 eV": 97, "0.75 eV": 45, "1 eV": 26, "1.25 eV": 21, "1.5 eV": 14, "2 eV": 19, "3 eV": 9.6, "5 eV": 7.6}, "plasmonic_quality_−ε1/ε2_at_633_nm": 0.03, "colour_CIELAB": {"L*": 82, "a*": -7, "b*": 7, "C*": 10}, "sunlight_absorbed_by_an_opaque_piece_percent": 36, "daylight_through_a_10_nm_film_percent": 24, "width_of_hyperbolic_range_eV": 0.0, "absorption_of_a_small_sphere_in_water_um2_per_um3": {"400 to 700 nm": 20, "700 to 1350 nm": 6.5}, "mean_interband_ε2_from_800_to_2500_nm": 35}, "structure": {"cell": {"a": 6.715, "c": 3.659}, "sites": [["Sc", "3f", 0.4025, 0, 0], ["Ni", "1a", 0, 0, 0], ["Cu", "2d", "1/3", "2/3", 0.5], ["Zn", "3g", 0.7529, 0, 0.5]], "relaxed_in": "r²SCAN", "starting_structure": "a calculated one from the Open Quantum Materials Database"}, "ground_state": {"method": "r²SCAN", "program": "dft", "energy_above_hull_meV_per_atom": 26, "magnetic_order": "none"}, "notes_on_the_results": {"notes": ["The free electrons' plasma energy is 4.43 eV (3.8 across c and 5.4 along c). The plasmon is given for light polarised along c, where the crystal conducts best. That polarisation's ε₁ first rises through zero at 3.36 eV, but with an ε₂ of 8.6 that is too damped to count as a plasmon. The lowest zero that is sharp, or has little loss, is the plasmon at 13.19 eV.", "Up to 8 eV, the mean ε₂ of the transitions between bands has local peaks of 20 at 2.1 eV and 7.6 at 5.1 eV. For light polarised along c, the ε₂ of the transitions between bands is already over 1 at 0.3 eV, the lowest energy that is looked at, so no onset is given. A clear window, in which it stays under 1 just above the plasmon, is looked for only where the plasmon lies under 5 eV.", "At 633 nm, by axis, ε is 2.5 + 20i across c and −6.6 + 16i along c. Depending on the polarisation, it reflects 51% across c and 60% along c, a contrast of 8 points by the unrounded values.", "Between 0.5 and 5 eV, a small sphere of it in water absorbs with its most prominent peak at 4.40 eV, where its cross-section for each volume is 68 μm² per μm³ and ε is −1.5 + 6.2i. The sphere's plasmon needs ε₁ near −3.5 and a small ε₂.", "From 1.79 eV to 2.06 eV, ε₁ is negative for one polarisation and positive for another, and that is the widest of several such stretches. But to count as hyperbolic it has to be larger in size than ε₂ in both, and no such range is 0.05 eV wide. Within that stretch it comes nearest at 1.92 eV, where ε is 2.5 + 18i across c and −6.5 + 16i along c."]}, "run_times": {"this_property": ["r²SCAN single point with independent-particle optics (9 atoms, 588 k-points, 129 bands, k·p interpolation between the k-points): 92 s on 4 vCPUs (AMD EPYC)."]}}